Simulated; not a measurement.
{"film": "amorphous In–Ga–Zn oxide (In:Ga:Zn = 4:2:3)", "defect": "an oxygen vacancy", "method": "Plane-wave PAW DFT in VASP 6.6.1, with the potentials In_d, Ga_d_GW, Zn, O and H, at 450 eV, in a periodic amorphous cell of about 72 metal atoms, made self-consistent at the one k-point (¼, ¼, ¼). Each run begins with a rough one in PBEsol, which in a charged cell gives a BRMIX warning, as it starts from neutral atoms. Every run is a single point at a structure that r²SCAN relaxed in our DFT code, in a cell that a learned potential had quenched. A defect's structure is a minimum from a search about one site. It needn't be the lowest there, nor its charge the stable one. The cell has one defect for about 100 O, and a uniform background cancels any charge. Its O are matched to the perfect film's by the least movement, which also names any vacant site, and a distance from the defect is from the nearest of that site and its H. r²SCAN and LAK are meta-GGAs, and HSE06 is a screened hybrid. A quadrupole coupling, as NMR sees it, is C_Q = eQV_zz/h, where V_zz is the largest principal value in size of the electric field gradient at the nucleus, with the atoms at rest and no spin. η is that tensor's asymmetry, from 0 to 1, and near 1 the sign of C_Q means little. Q is 2.85783 for ²H, −25.58 for ¹⁷O, 772 for ¹¹⁵In, 107 for ⁷¹Ga and 122 for ⁶⁷Zn, in mb (Pyykkö, Mol. Phys. 116, 1328, 2018), the last good to 8%. The cores are frozen, so their polarisation is left out. The atoms described are any H, any hydroxyl's O, the nearest metal to any H on metal and, where electrons are trapped, the nearby metal or pair of metals whose spheres gain most s electrons in r²SCAN. Beside an H, those must also match the metals that hold the electrons in our DFT code. If that leaves no O or no metal, the most changed one is added, which is that within 4 Å whose 1s level the defect moves most, up or down. In, Ga and Zn count as bonded to O within 2.65, 2.35 and 2.5 Å, and to H within 2.45, 2.2 and 2.25, and H to O within 1.3.", "film's_making": "The film is modelled by 6 cubic, periodic and stoichiometric cells of 168 atoms, with no surface and no hydrogen of their own. A learned potential cooled each from a melt, at 10 K/ps from 1,900 to 700 K, at no pressure. 2 more of this film's cells were dropped for beginning to crystallise. r²SCAN relaxed the cells to zero pressure, though a cube keeps a shear stress of about 1 GPa, and aged them: it put a vacancy (neutral, and +2) or a proton at each O, or a hydride beside each metal atom, relaxed, undid that and relaxed again, and kept any form that was over 0.04 eV lower with no O–O or metal–metal bond. A wider search can still find lower ones. A sputtered or ALD film isn't made so, and its structure may differ.", "known_errors": "Against PySCF's r²SCAN with all electrons in 11 small molecules, the gradients at In, Ga and Zn were on average 10 to 12% too small with the usual potentials, and 2 to 4% with semicore ones, which free the next s and p shells. With either they were about 4% too small at O, and 3% too large at H. In four cells of amorphous InGaZnO₄, semicore potentials raised In's by 10%, Ga's by 9% and Zn's by 4%. No value here is corrected for that. In five defects' cells with the usual potentials, a cutoff of 600 eV or four k-points moved an element's in r²SCAN by under 1% on average. No larger cell was tried, and no second code has repeated a film.", "lab_check": "Against seven measured couplings of Zn, Ga and O in crystalline oxides and hydroxides, r²SCAN's median miss was 20%, which misses our bar of 15%, LAK's 20% and HSE06's 18%. r²SCAN's were 20 to 26% too small at three Ga, 43% at the one Zn, and up to 17% too large at three O. With semicore potentials, which we tried afterwards, its median miss was 18%. We found none at In or H, or in a film.", "series": "Quadrupole couplings: oxygen vacancies in amorphous In–Ga–Zn oxide (In:Ga:Zn = 4:2:3)", "cell": {"name": "cell 5, site 95", "atoms_with_no_defect": "In32 Ga16 Zn24 O96", "side_Å": 12.91, "film's_density_g/cm³": 6.04}, "charge": "0", "metals_about_the_vacant_site_in_the_perfect_film": "In2Zn2", "atoms_within_4_Å_of_the_defect_or_described_below,_by_their_numbers_in_this_cell,_xyz_in_Å": "the vacant site: 0.00 0.00 0.00; Zn 70: 1.68 0.67 0.30; In 10: -0.63 0.13 1.80; Zn 60: -0.20 -2.00 -0.47; In 28: -0.65 0.41 -2.29; O 117: 0.44 -2.28 1.41; O 157: 0.04 2.31 -1.47; O 131: -1.96 2.21 0.77; O 79: -1.36 -1.73 -2.13; O 154: -2.69 -0.31 1.55; O 125: 1.34 0.12 -2.86; O 78: 2.92 -0.77 1.13; Ga 47: -0.84 3.29 -0.17; O 74: -2.67 0.93 -1.91; O 112: -1.79 -2.95 0.35; O 156: 0.42 1.44 3.14; O 98: 3.18 1.12 -0.98; In 17: -3.48 0.85 -0.01; O 108: 0.98 -3.22 -1.36; O 133: 2.66 1.95 1.59; Ga 34: 2.20 -2.27 1.92; O 114: -0.73 -0.93 3.80", "about_this_form": ["In r²SCAN this form's highest filled level lies 0.3 to 0.7 eV under the conduction edge. "], "nuclei": [{"nucleus": "¹⁷O of atom 117", "is": "the most changed O within 4 Å", "neighbours_(and_how_many_O_each_metal_has)": "Ga at 1.83 Å (4 O), Zn at 2.00 Å (4 O), In at 2.11 Å (5 O)", "from_the_defect_Å": 2.72, "in_the_perfect_film": "Ga at 1.80 Å (4 O), Zn at 2.02 Å (5 O), In at 2.05 Å (5 O)", "moved_from_there_Å": 0.15, "in_the_perfect_film_in_r²SCAN": {"C_Q_MHz": 3.42, "η": 0.82}, "C_Q_MHz": {"r²SCAN": 3.22, "LAK": 2.98, "HSE06": 3.36}, "η": {"r²SCAN": 0.31, "LAK": 0.33, "HSE06": 0.35}}, {"nucleus": "¹¹⁵In of atom 10", "is": "a metal with a share of the trapped electrons", "neighbours": "O at 2.12, 2.15 and 2.26 Å; nearest metal Zn at 2.80 Å", "from_the_defect_Å": 1.91, "in_the_perfect_film": "O at 2.06, 2.09, 2.18, 2.22, 2.43 and 2.44 Å; nearest metal Zn at 3.24 Å", "moved_from_there_Å": 0.37, "s_electrons_gained_in_r²SCAN": 0.11, "in_the_perfect_film_in_r²SCAN": {"C_Q_MHz": -314, "η": 0.93}, "C_Q_MHz": {"r²SCAN": 314, "LAK": 318, "HSE06": 332}, "η": {"r²SCAN": 0.35, "LAK": 0.33, "HSE06": 0.31}}], "other_atoms_within_4_Å": {"columns": "the atom (and its neighbours), its distance from the defect in Å, C_Q in MHz in the perfect film in r²SCAN, the same here in r²SCAN, LAK and HSE06, and η here in r²SCAN", "rows": ["Zn 70 (3 O, was 4 O) 1.83 -24.3 -13.0 -14.2 -14.3 0.28", "Zn 60 (4 O, was 5 O) 2.06 -9.6 24.5 24.5 24.4 0.22", "In 28 (5 O, was 6 O) 2.41 -195 279 276 295 0.77", "O 157 (InGaZn) 2.74 4.68 4.31 4.00 4.55 0.52", "O 131 (InGa2, was In2Ga2) 3.05 -2.59 -2.84 -2.68 -3.00 0.98", "O 79 (In3Zn) 3.06 3.71 4.71 4.36 4.95 0.89", "O 154 (In2Zn) 3.12 3.51 -2.90 -2.78 -3.08 0.83", "O 125 (InGaZn) 3.16 4.98 4.83 4.50 5.03 0.92", "O 78 (InGaZn2) 3.23 -2.40 -2.16 -1.98 -2.30 0.40", "Ga 47 (4 O) 3.40 15.7 15.1 15.3 15.8 0.17", "O 74 (In3) 3.41 5.20 5.27 4.78 5.58 0.30", "O 112 (In2Zn2) 3.47 2.49 2.59 2.45 2.74 0.68", "O 156 (In3Zn) 3.48 -2.39 2.47 2.38 2.49 0.96", "O 98 (InGaZn2) 3.51 1.31 -0.97 0.94 -1.05 0.99", "In 17 (5 O) 3.58 170 160 159 171 0.78", "O 108 (GaZn2) 3.63 4.57 4.54 4.21 4.72 0.81", "O 133 (In2Zn2) 3.66 1.11 1.61 1.57 1.71 0.30", "Ga 34 (4 O) 3.69 10.0 -9.2 -9.2 -9.7 0.49", "O 114 (In2Ga) 3.98 5.18 4.89 4.53 5.17 0.34"]}, "run_times": ["r²SCAN ground state, with core levels and field gradients, in VASP, 2 runs (167 to 168 atoms): 657 to 1,546 s each on 16 vCPUs (AMD EPYC, Intel Xeon).", "LAK ground state, with core levels and field gradients, in VASP (167 atoms): 751 s on 16 vCPUs (AMD EPYC).", "HSE06 ground state, with core levels and field gradients, in VASP (167 atoms): 2,632 s on 16 vCPUs (Intel Xeon)."]}